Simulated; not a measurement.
{"material": "amorphous Zr₀.₉Sc₀.₁O₁.₉₅ on 4H-SiC", "family": "amorphous insulators on GaN and silicon carbide", "design": {"channel": "4H-SiC", "host": "Zr", "guest": "Sc", "share": 0.1, "nitrogen": 0}, "what": "one periodic stack of amorphous Zr₀.₉Sc₀.₁O₁.₉₅ and 4H-SiC(0001), with two interfaces", "formula": "Sc4Zr31C120H24O80Si120", "method": "Quenched from the melt with the learned potential PET-MAD, and partly relaxed in r²SCAN with the channel's inner planes held. The barriers use this stack's line-up, HSE06 edges for the channel, and dielectric-dependent PBE0 edges for the vibrating glass. The channel is two mirrored halves, whose backs are capped with hydrogen and face each other across a gap.", "check_against_measurements": {"summary": "Barriers for holes were compared with 18 photoemission values from three groups, mostly of simple oxides on GaN. A change of insulator within one group's values was 0.63 eV off, against 1.03 eV for predicting no change, but among the metal oxides alone it was hardly better than predicting no change. Barriers for electrons failed the same check (1.6 eV off, no better than no change), and oxynitrides, the interface's own dipole and the other properties are unchecked.", "properties": {"barrier for holes": {"bar": "missed, with an error in a change of 0.63 eV, where 0.5 was allowed and predicting no change gives 1.03", "least_change_taken_as_resolved": "0.65 eV"}}, "failed": {"barrier for electrons": "an error in a change of 1.63 eV, against a bar of 0.50 and 1.60 for predicting no change"}}, "known_limit": "Against 12 measured cases on GaN and SiC, ten of this method's conduction edges were within about 0.8 eV, as often high as low. MgO's was about 3 eV too low, and that of an oxide of Al and Ti 1.5 eV too high. So a change in the barrier for electrons between insulators was no better than predicting none.", "caveats": ["By our own rule, a cell is partly crystallised if its cations' strongest Bragg peak is over half a perfect crystal's. Glassy ones have 0.15 to 0.4 of it, and some lie between.", "The hybrid's gaps of these glasses can miss those of real films by about 2 eV either way. Silica's is 9.9 eV against a measured 8.9 (Afanas'ev and Stesmans, 2000), and MgO's barriers on GaN are 2.3 eV for holes and 0.1 for electrons, against a measured 1.2 and 2.8 (Supardan and colleagues, 2019)."], "quench_ps": 13.8, "partly_crystallised": false, "strongest_bragg_peak_of_the_cations": 0.267, "barriers_ev": {"electrons": 0.315, "holes": 2.169}, "r2scan_gap_at_one_k_point_ev": 2.589, "largest_force_left_ev_angstrom": 0.228, "structure_from_learned_potential": {"lattice_angstrom": [[9.228, 5.328, 0.0], [-9.228, 5.328, 0.0], [0.0, 0.0, 44.727]], "sites_fractional": [["Si", 0.0046, 0.4986, 0.6123], ["Si", 0.1702, 0.842, 0.6133], ["Si", 0.0022, 0.0077, 0.6112], ["Si", 0.1727, 0.3393, 0.6124], ["Si", 0.3372, 0.6753, 0.6145], ["Si", 0.3365, 0.1724, 0.6126], ["Si", 0.5071, 0.5063, 0.6132], ["Si", 0.6704, 0.8361, 0.6138], ["Si", 0.5016, 0.0083, 0.6126], ["Si", 0.671, 0.3381, 0.6136], ["Si", 0.8373, 0.6709, 0.6128], ["Si", 0.8338, 0.1702, 0.6141], ["C", 0.1689, 0.6718, 0.5998], ["C", 0.3348, 0.0053, 0.5983], ["C", 0.1714, 0.1728, 0.598], ["C", 0.3393, 0.5077, 0.5999], ["C", 0.504, 0.8395, 0.5999], ["C", 0.504, 0.3379, 0.5993], ["C", 0.6713, 0.6707, 0.5987], ["C", 0.833, 0.0041, 0.5991], ["C", 0.6701, 0.1721, 0.599], ["C", 0.8379, 0.5037, 0.5993], ["C", 0.0022, 0.838, 0.599], ["C", 0.0026, 0.3327, 0.5985], ["Si", 0.1672, 0.6677, 0.557], ["Si", 0.3333, 0.0008, 0.5563], ["Si", 0.1676, 0.1678, 0.5561], ["Si", 0.3345, 0.5017, 0.557], ["Si", 0.5007, 0.8342, 0.5571], ["Si", 0.5007, 0.334, 0.5567], ["Si", 0.6673, 0.6672, 0.5565], ["Si", 0.8327, 0.0008, 0.5567], ["Si", 0.6675, 0.1677, 0.5567], ["Si", 0.8339, 0.5004, 0.5567], ["Si", 0.0004, 0.8338, 0.5565], ["Si", 0.0, 0.3326, 0.5564], ["C", 0.1667, 0.5, 0.5425], ["C", 0.3333, 0.8333, 0.5425], ["C", 0.1667, 1.0, 0.5425], ["C", 0.3333, 0.3333, 0.5425], ["C", 0.5, 0.6667, 0.5425], ["C", 0.5, 0.1667, 0.5425], ["C", 0.6667, 0.5, 0.5425], ["C", 0.8333, 0.8333, 0.5425], ["C", 0.6667, 1.0, 0.5425], ["C", 0.8333, 0.3333, 0.5425], ["C", 0.0, 0.6667, 0.5425], ["C", 0.0, 0.1667, 0.5425], ["Si", 0.1667, 0.5, 0.5001], ["Si", 0.3333, 0.8333, 0.5001], ["Si", 0.1667, 1.0, 0.5001], ["Si", 0.3333, 0.3333, 0.5001], ["Si", 0.5, 0.6667, 0.5001], ["Si", 0.5, 0.1667, 0.5001], ["Si", 0.6667, 0.5, 0.5001], ["Si", 0.8333, 0.8333, 0.5001], ["Si", 0.6667, 1.0, 0.5001], ["Si", 0.8333, 0.3333, 0.5001], ["Si", 0.0, 0.6667, 0.5001], ["Si", 0.0, 0.1667, 0.5001], ["C", 0.1667, 0.6667, 0.486], ["C", 0.3333, 0.0, 0.486], ["C", 0.1667, 0.1667, 0.486], ["C", 0.3333, 0.5, 0.486], ["C", 0.5, 0.8333, 0.486], ["C", 0.5, 0.3333, 0.486], ["C", 0.6667, 0.6667, 0.486], ["C", 0.8333, 0.0, 0.486], ["C", 0.6667, 0.1667, 0.486], ["C", 0.8333, 0.5, 0.486], ["C", 0.0, 0.8333, 0.486], ["C", 0.0, 0.3333, 0.486], ["Si", 0.1667, 0.6667, 0.4438], ["Si", 0.3333, 0.0, 0.4438], ["Si", 0.1667, 0.1667, 0.4438], ["Si", 0.3333, 0.5, 0.4438], ["Si", 0.5, 0.8333, 0.4438], ["Si", 0.5, 0.3333, 0.4438], ["Si", 0.6667, 0.6667, 0.4438], ["Si", 0.8333, 0.0, 0.4438], ["Si", 0.6667, 0.1667, 0.4438], ["Si", 0.8333, 0.5, 0.4438], ["Si", 0.0, 0.8333, 0.4438], ["Si", 0.0, 0.3333, 0.4438], ["C", 1.0, 0.5, 0.4299], ["C", 0.1667, 0.8333, 0.4299], ["C", 0.0, 0.0, 0.4299], ["C", 0.1667, 0.3333, 0.4299], ["C", 0.3333, 0.6667, 0.4299], ["C", 0.3333, 0.1667, 0.4299], ["C", 0.5, 0.5, 0.4299], ["C", 0.6667, 0.8333, 0.4299], ["C", 0.5, 1.0, 0.4299], ["C", 0.6667, 0.3333, 0.4299], ["C", 0.8333, 0.6667, 0.4299], ["C", 0.8333, 0.1667, 0.4299], ["Si", 1.0, 0.5, 0.3875], ["Si", 0.1667, 0.8333, 0.3875], ["Si", 0.0, 0.0, 0.3875], ["Si", 0.1667, 0.3333, 0.3875], ["Si", 0.3333, 0.6667, 0.3875], ["Si", 0.3333, 0.1667, 0.3875], ["Si", 0.5, 0.5, 0.3875], ["Si", 0.6667, 0.8333, 0.3875], ["Si", 0.5, 1.0, 0.3875], ["Si", 0.6667, 0.3333, 0.3875], ["Si", 0.8333, 0.6667, 0.3875], ["Si", 0.8333, 0.1667, 0.3875], ["C", 0.1667, 0.6667, 0.3734], ["C", 0.3333, 0.0, 0.3734], ["C", 0.1667, 0.1667, 0.3734], ["C", 0.3333, 0.5, 0.3734], ["C", 0.5, 0.8333, 0.3734], ["C", 0.5, 0.3333, 0.3734], ["C", 0.6667, 0.6667, 0.3734], ["C", 0.8333, 0.0, 0.3734], ["C", 0.6667, 0.1667, 0.3734], ["C", 0.8333, 0.5, 0.3734], ["C", 0.0, 0.8333, 0.3734], ["C", 0.0, 0.3333, 0.3734], ["H", 0.1667, 0.6667, 0.3495], ["H", 0.3333, 0.0, 0.3495], ["H", 0.1667, 0.1667, 0.3495], ["H", 0.3333, 0.5, 0.3495], ["H", 0.5, 0.8333, 0.3495], ["H", 0.5, 0.3333, 0.3495], ["H", 0.6667, 0.6667, 0.3495], ["H", 0.8333, 0.0, 0.3495], ["H", 0.6667, 0.1667, 0.3495], ["H", 0.8333, 0.5, 0.3495], ["H", 0.0, 0.8333, 0.3495], ["H", 0.0, 0.3333, 0.3495], ["Si", 0.998, 0.4976, 0.9995], ["Si", 0.163, 0.8298, 0.0008], ["Si", 0.9998, 0.9976, 0.9985], ["Si", 0.1636, 0.3306, 0.999], ["Si", 0.3311, 0.6655, 0.9999], ["Si", 0.3327, 0.1669, 0.0001], ["Si", 0.4988, 0.4993, 0.0005], ["Si", 0.666, 0.8316, 0.0001], ["Si", 0.5001, 0.9993, 0.0002], ["Si", 0.6623, 0.3293, 0.9985], ["Si", 0.8312, 0.6655, 0.9996], ["Si", 0.8321, 0.166, 0.9992], ["C", 0.1648, 0.6649, 0.0141], ["C", 0.3319, 0.9983, 0.0136], ["C", 0.1651, 0.1646, 0.0135], ["C", 0.3308, 0.4989, 0.0135], ["C", 0.4987, 0.8322, 0.0139], ["C", 0.499, 0.3321, 0.014], ["C", 0.6657, 0.6658, 0.0143], ["C", 0.834, 0.9996, 0.013], ["C", 0.6657, 0.1655, 0.0138], ["C", 0.8299, 0.4969, 0.0128], ["C", 0.9985, 0.8322, 0.014], ["C", 0.9979, 0.3314, 0.0137], ["Si", 0.1663, 0.6662, 0.0563], ["Si", 0.3332, 0.9998, 0.0562], ["Si", 0.1662, 0.1662, 0.0559], ["Si", 0.3326, 0.4997, 0.056], ["Si", 0.4997, 0.8331, 0.0562], ["Si", 0.5001, 0.3331, 0.0562], ["Si", 0.6666, 0.6666, 0.0563], ["Si", 0.8339, 0.0002, 0.0558], ["Si", 0.6667, 0.1668, 0.056], ["Si", 0.8324, 0.4992, 0.0556], ["Si", 0.9997, 0.8334, 0.0562], ["Si", 0.9996, 0.3329, 0.0559], ["C", 0.1667, 0.5, 0.0702], ["C", 0.3333, 0.8333, 0.0702], ["C", 0.1667, 1.0, 0.0702], ["C", 0.3333, 0.3333, 0.0702], ["C", 0.5, 0.6667, 0.0702], ["C", 0.5, 0.1667, 0.0702], ["C", 0.6667, 0.5, 0.0702], ["C", 0.8333, 0.8333, 0.0702], ["C", 0.6667, 1.0, 0.0702], ["C", 0.8333, 0.3333, 0.0702], ["C", 0.0, 0.6667, 0.0702], ["C", 0.0, 0.1667, 0.0702], ["Si", 0.1667, 0.5, 0.1126], ["Si", 0.3333, 0.8333, 0.1126], ["Si", 0.1667, 1.0, 0.1126], ["Si", 0.3333, 0.3333, 0.1126], ["Si", 0.5, 0.6667, 0.1126], ["Si", 0.5, 0.1667, 0.1126], ["Si", 0.6667, 0.5, 0.1126], ["Si", 0.8333, 0.8333, 0.1126], ["Si", 0.6667, 1.0, 0.1126], ["Si", 0.8333, 0.3333, 0.1126], ["Si", 0.0, 0.6667, 0.1126], ["Si", 0.0, 0.1667, 0.1126], ["C", 0.1667, 0.6667, 0.1267], ["C", 0.3333, 0.0, 0.1267], ["C", 0.1667, 0.1667, 0.1267], ["C", 0.3333, 0.5, 0.1267], ["C", 0.5, 0.8333, 0.1267], ["C", 0.5, 0.3333, 0.1267], ["C", 0.6667, 0.6667, 0.1267], ["C", 0.8333, 0.0, 0.1267], ["C", 0.6667, 0.1667, 0.1267], ["C", 0.8333, 0.5, 0.1267], ["C", 0.0, 0.8333, 0.1267], ["C", 0.0, 0.3333, 0.1267], ["Si", 0.1667, 0.6667, 0.1689], ["Si", 0.3333, 0.0, 0.1689], ["Si", 0.1667, 0.1667, 0.1689], ["Si", 0.3333, 0.5, 0.1689], ["Si", 0.5, 0.8333, 0.1689], ["Si", 0.5, 0.3333, 0.1689], ["Si", 0.6667, 0.6667, 0.1689], ["Si", 0.8333, 0.0, 0.1689], ["Si", 0.6667, 0.1667, 0.1689], ["Si", 0.8333, 0.5, 0.1689], ["Si", 0.0, 0.8333, 0.1689], ["Si", 0.0, 0.3333, 0.1689], ["C", 1.0, 0.5, 0.1828], ["C", 0.1667, 0.8333, 0.1828], ["C", 0.0, 0.0, 0.1828], ["C", 0.1667, 0.3333, 0.1828], ["C", 0.3333, 0.6667, 0.1828], ["C", 0.3333, 0.1667, 0.1828], ["C", 0.5, 0.5, 0.1828], ["C", 0.6667, 0.8333, 0.1828], ["C", 0.5, 1.0, 0.1828], ["C", 0.6667, 0.3333, 0.1828], ["C", 0.8333, 0.6667, 0.1828], ["C", 0.8333, 0.1667, 0.1828], ["Si", 1.0, 0.5, 0.2252], ["Si", 0.1667, 0.8333, 0.2252], ["Si", 0.0, 0.0, 0.2252], ["Si", 0.1667, 0.3333, 0.2252], ["Si", 0.3333, 0.6667, 0.2252], ["Si", 0.3333, 0.1667, 0.2252], ["Si", 0.5, 0.5, 0.2252], ["Si", 0.6667, 0.8333, 0.2252], ["Si", 0.5, 1.0, 0.2252], ["Si", 0.6667, 0.3333, 0.2252], ["Si", 0.8333, 0.6667, 0.2252], ["Si", 0.8333, 0.1667, 0.2252], ["C", 0.1667, 0.6667, 0.2393], ["C", 0.3333, 0.0, 0.2393], ["C", 0.1667, 0.1667, 0.2393], ["C", 0.3333, 0.5, 0.2393], ["C", 0.5, 0.8333, 0.2393], ["C", 0.5, 0.3333, 0.2393], ["C", 0.6667, 0.6667, 0.2393], ["C", 0.8333, 0.0, 0.2393], ["C", 0.6667, 0.1667, 0.2393], ["C", 0.8333, 0.5, 0.2393], ["C", 0.0, 0.8333, 0.2393], ["C", 0.0, 0.3333, 0.2393], ["H", 0.1667, 0.6667, 0.2632], ["H", 0.3333, 0.0, 0.2632], ["H", 0.1667, 0.1667, 0.2632], ["H", 0.3333, 0.5, 0.2632], ["H", 0.5, 0.8333, 0.2632], ["H", 0.5, 0.3333, 0.2632], ["H", 0.6667, 0.6667, 0.2632], ["H", 0.8333, 0.0, 0.2632], ["H", 0.6667, 0.1667, 0.2632], ["H", 0.8333, 0.5, 0.2632], ["H", 0.0, 0.8333, 0.2632], ["H", 0.0, 0.3333, 0.2632], ["Zr", 0.1442, 0.622, 0.9307], ["O", 0.8408, 0.8364, 0.8989], ["O", 0.6768, 0.3397, 0.6505], ["O", 0.0996, 0.4223, 0.7202], ["Zr", 0.9545, 0.8047, 0.93], ["O", 0.5217, 0.5097, 0.6502], ["O", 0.3809, 0.7076, 0.8563], ["O", 0.6658, 0.169, 0.7307], ["Zr", 0.4897, 0.3716, 0.9307], ["Zr", 0.644, 0.1769, 0.681], ["Zr", 0.6531, 0.3548, 0.8733], ["O", 0.0211, 0.5269, 0.8443], ["O", 0.4251, 0.9803, 0.7642], ["Sc", 0.3706, 0.3729, 0.7949], ["Zr", 0.5612, 0.9406, 0.7404], ["O", 0.822, 0.1676, 0.9623], ["O", 0.9164, 0.1435, 0.7118], ["O", 0.4763, 0.6202, 0.9076], ["Zr", 0.1377, 0.0159, 0.6784], ["O", 0.5052, 0.9369, 0.8197], ["O", 0.3629, 0.7448, 0.7265], ["O", 0.8592, 0.2474, 0.8319], ["O", 0.6733, 0.8273, 0.7183], ["O", 0.2793, 0.9117, 0.855], ["Zr", 0.9147, 0.5577, 0.6799], ["O", 0.6903, 0.962, 0.855], ["O", 0.7991, 0.0759, 0.7646], ["O", 0.0211, 0.6833, 0.9106], ["O", 0.724, 0.4452, 0.8351], ["O", 0.4999, 0.0012, 0.9628], ["O", 0.7959, 0.2969, 0.8956], ["O", 0.2009, 0.9297, 0.8006], ["Zr", 0.4766, 0.9188, 0.8686], ["O", 0.523, 0.2742, 0.7046], ["O", 0.1727, 0.3501, 0.854], ["O", 0.5725, 0.8115, 0.7757], ["O", 0.1801, 0.8663, 0.6502], ["O", 0.4986, 0.4947, 0.9644], ["O", 0.9662, 0.1602, 0.8956], ["Zr", 0.8574, 0.422, 0.8082], ["O", 0.5296, 0.9657, 0.6969], ["Zr", 0.3639, 0.4988, 0.8702], ["Zr", 0.1375, 0.7326, 0.8267], ["Zr", 0.1035, 0.0696, 0.8073], ["O", 0.015, 0.417, 0.7756], ["O", 0.4785, 0.1664, 0.912], ["O", 0.797, 0.4253, 0.7594], ["Zr", 0.0226, 0.3018, 0.6799], ["O", 0.2045, 0.2167, 0.6971], ["O", 0.3371, 0.6957, 0.6508], ["O", 0.1641, 0.9992, 0.913], ["Zr", 0.5084, 0.7829, 0.933], ["O", 0.338, 0.1661, 0.963], ["O", 0.3828, 0.1876, 0.7721], ["Zr", 0.5761, 0.2863, 0.751], ["O", 0.8897, 0.9971, 0.8188], ["O", 0.162, 0.255, 0.791], ["O", 0.1534, 0.4912, 0.9006], ["O", 0.2641, 0.968, 0.707], ["Zr", 0.8852, 0.9858, 0.8691], ["O", 0.9441, 0.891, 0.7006], ["Sc", 0.887, 0.6441, 0.7562], ["Zr", 0.8912, 0.2865, 0.7421], ["O", 0.5119, 0.5487, 0.7063], ["O", 0.5652, 0.4653, 0.7657], ["O", 0.7889, 0.7585, 0.7603], ["O", 0.4963, 0.0268, 0.6487], ["O", 0.1038, 0.7256, 0.7504], ["O", 0.83, 0.1771, 0.6517], ["O", 0.6465, 0.311, 0.9615], ["Zr", 0.0049, 0.3554, 0.8706], ["O", 0.162, 0.8283, 0.9632], ["O", 0.004, 0.9931, 0.9614], ["O", 0.8378, 0.6666, 0.6504], ["O", 0.1785, 0.3464, 0.6492], ["O", 0.8547, 0.3522, 0.6972], ["O", 0.4616, 0.3619, 0.8714], ["Zr", 0.2232, 0.9403, 0.7517], ["O", 0.0097, 0.0215, 0.6472], ["O", 0.9525, 0.6465, 0.8011], ["O", 0.1085, 0.6703, 0.694], ["O", 0.0907, 0.0337, 0.8553], ["Zr", 0.2999, 0.1389, 0.8727], ["O", 0.0093, 0.5044, 0.9634], ["Zr", 0.7341, 0.0551, 0.8115], ["O", 0.8375, 0.6786, 0.9635], ["Zr", 0.6904, 0.1772, 0.9322], ["O", 0.3302, 0.6732, 0.9627], ["O", 0.6775, 0.8211, 0.6503], ["O", 0.6095, 0.9796, 0.9094], ["Zr", 0.5671, 0.6432, 0.7491], ["O", 0.445, 0.5341, 0.827], ["Zr", 0.1999, 0.5838, 0.7524], ["Zr", 0.4288, 0.0802, 0.8102], ["O", 0.3368, 0.8231, 0.9139], ["O", 0.3604, 0.5439, 0.7695], ["Zr", 0.407, 0.3497, 0.6826], ["O", 0.1549, 0.3192, 0.963], ["O", 0.2425, 0.6826, 0.7974], ["O", 0.5139, 0.1418, 0.8558], ["O", 0.7958, 0.6015, 0.7094], ["Sc", 0.1015, 0.1739, 0.9319], ["Zr", 0.3178, 0.8192, 0.6822], ["Zr", 0.8857, 0.9594, 0.7372], ["O", 0.6451, 0.2082, 0.7938], ["Sc", 0.4309, 0.7037, 0.8103], ["O", 0.3325, 0.1809, 0.6498], ["Zr", 0.7009, 0.7049, 0.6824], ["Zr", 0.3221, 0.9908, 0.9364], ["O", 0.6729, 0.4723, 0.9099], ["O", 0.0652, 0.9941, 0.7603], ["O", 0.2844, 0.2821, 0.9088], ["O", 0.0037, 0.4769, 0.6486], ["O", 0.6571, 0.8269, 0.9638], ["O", 0.325, 0.1906, 0.8267]]}, "structure_after_r2scan": {"lattice_angstrom": [[9.228, 5.328, 0.0], [-9.228, 5.328, 0.0], [0.0, 0.0, 44.727]], "sites_fractional": [["Si", 0.0006, 0.4959, 0.6126], ["Si", 0.1662, 0.8385, 0.6134], ["Si", 0.998, 0.0037, 0.6105], ["Si", 0.17, 0.3377, 0.6131], ["Si", 0.333, 0.6734, 0.6147], ["Si", 0.3316, 0.168, 0.6131], ["Si", 0.5031, 0.5031, 0.613], ["Si", 0.667, 0.8332, 0.6135], ["Si", 0.5022, 0.0078, 0.6123], ["Si", 0.6682, 0.3351, 0.6135], ["Si", 0.8327, 0.6678, 0.6127], ["Si", 0.8344, 0.1675, 0.613], ["C", 0.1653, 0.6691, 0.5999], ["C", 0.3324, 0.0024, 0.5987], ["C", 0.1681, 0.1707, 0.5983], ["C", 0.3361, 0.5059, 0.6002], ["C", 0.501, 0.8372, 0.6], ["C", 0.5003, 0.3343, 0.5996], ["C", 0.6674, 0.6676, 0.5986], ["C", 0.8301, 0.0003, 0.5983], ["C", 0.6703, 0.1712, 0.5986], ["C", 0.8347, 0.5015, 0.5993], ["C", 0.9991, 0.8349, 0.5989], ["C", 0.0022, 0.3324, 0.5984], ["Si", 0.1665, 0.6673, 0.557], ["Si", 0.3328, 0.0003, 0.5565], ["Si", 0.1672, 0.1678, 0.5563], ["Si", 0.3338, 0.5013, 0.5571], ["Si", 0.5001, 0.8338, 0.5571], ["Si", 0.5, 0.3332, 0.5568], ["Si", 0.6667, 0.6667, 0.5565], ["Si", 0.832, 0.9999, 0.5563], ["Si", 0.6677, 0.1676, 0.5565], ["Si", 0.8334, 0.5, 0.5567], ["Si", 0.9998, 0.833, 0.5565], ["Si", 0.0004, 0.3327, 0.5564], ["C", 0.1667, 0.5, 0.5425], ["C", 0.3333, 0.8333, 0.5425], ["C", 0.1667, 1.0, 0.5425], ["C", 0.3333, 0.3333, 0.5425], ["C", 0.5, 0.6667, 0.5425], ["C", 0.5, 0.1667, 0.5425], ["C", 0.6667, 0.5, 0.5425], ["C", 0.8333, 0.8333, 0.5425], ["C", 0.6667, 1.0, 0.5425], ["C", 0.8333, 0.3333, 0.5425], ["C", 0.0, 0.6667, 0.5425], ["C", 0.0, 0.1667, 0.5425], ["Si", 0.1667, 0.5, 0.5001], ["Si", 0.3333, 0.8333, 0.5001], ["Si", 0.1667, 1.0, 0.5001], ["Si", 0.3333, 0.3333, 0.5001], ["Si", 0.5, 0.6667, 0.5001], ["Si", 0.5, 0.1667, 0.5001], ["Si", 0.6667, 0.5, 0.5001], ["Si", 0.8333, 0.8333, 0.5001], ["Si", 0.6667, 1.0, 0.5001], ["Si", 0.8333, 0.3333, 0.5001], ["Si", 0.0, 0.6667, 0.5001], ["Si", 0.0, 0.1667, 0.5001], ["C", 0.1667, 0.6667, 0.486], ["C", 0.3333, 0.0, 0.486], ["C", 0.1667, 0.1667, 0.486], ["C", 0.3333, 0.5, 0.486], ["C", 0.5, 0.8333, 0.486], ["C", 0.5, 0.3333, 0.486], ["C", 0.6667, 0.6667, 0.486], ["C", 0.8333, 0.0, 0.486], ["C", 0.6667, 0.1667, 0.486], ["C", 0.8333, 0.5, 0.486], ["C", 0.0, 0.8333, 0.486], ["C", 0.0, 0.3333, 0.486], ["Si", 0.1667, 0.6667, 0.4438], ["Si", 0.3333, 0.0, 0.4438], ["Si", 0.1667, 0.1667, 0.4438], ["Si", 0.3333, 0.5, 0.4438], ["Si", 0.5, 0.8333, 0.4438], ["Si", 0.5, 0.3333, 0.4438], ["Si", 0.6667, 0.6667, 0.4438], ["Si", 0.8333, 0.0, 0.4438], ["Si", 0.6667, 0.1667, 0.4438], ["Si", 0.8333, 0.5, 0.4438], ["Si", 0.0, 0.8333, 0.4438], ["Si", 0.0, 0.3333, 0.4438], ["C", 1.0, 0.5, 0.4299], ["C", 0.1667, 0.8333, 0.4299], ["C", 0.0, 0.0, 0.4299], ["C", 0.1667, 0.3333, 0.4299], ["C", 0.3333, 0.6667, 0.4299], ["C", 0.3333, 0.1667, 0.4299], ["C", 0.5, 0.5, 0.4299], ["C", 0.6667, 0.8333, 0.4299], ["C", 0.5, 1.0, 0.4299], ["C", 0.6667, 0.3333, 0.4299], ["C", 0.8333, 0.6667, 0.4299], ["C", 0.8333, 0.1667, 0.4299], ["Si", 1.0, 0.5, 0.3875], ["Si", 0.1667, 0.8333, 0.3875], ["Si", 0.0, 0.0, 0.3875], ["Si", 0.1667, 0.3333, 0.3875], ["Si", 0.3333, 0.6667, 0.3875], ["Si", 0.3333, 0.1667, 0.3875], ["Si", 0.5, 0.5, 0.3875], ["Si", 0.6667, 0.8333, 0.3875], ["Si", 0.5, 1.0, 0.3875], ["Si", 0.6667, 0.3333, 0.3875], ["Si", 0.8333, 0.6667, 0.3875], ["Si", 0.8333, 0.1667, 0.3875], ["C", 0.1667, 0.6667, 0.3734], ["C", 0.3333, 0.0, 0.3734], ["C", 0.1667, 0.1667, 0.3734], ["C", 0.3333, 0.5, 0.3734], ["C", 0.5, 0.8333, 0.3734], ["C", 0.5, 0.3333, 0.3734], ["C", 0.6667, 0.6667, 0.3734], ["C", 0.8333, 0.0, 0.3734], ["C", 0.6667, 0.1667, 0.3734], ["C", 0.8333, 0.5, 0.3734], ["C", 0.0, 0.8333, 0.3734], ["C", 0.0, 0.3333, 0.3734], ["H", 0.1667, 0.6667, 0.3495], ["H", 0.3333, 0.0, 0.3495], ["H", 0.1667, 0.1667, 0.3495], ["H", 0.3333, 0.5, 0.3495], ["H", 0.5, 0.8333, 0.3495], ["H", 0.5, 0.3333, 0.3495], ["H", 0.6667, 0.6667, 0.3495], ["H", 0.8333, 0.0, 0.3495], ["H", 0.6667, 0.1667, 0.3495], ["H", 0.8333, 0.5, 0.3495], ["H", 0.0, 0.8333, 0.3495], ["H", 0.0, 0.3333, 0.3495], ["Si", 0.9987, 0.4966, 0.9997], ["Si", 0.1612, 0.827, 0.0005], ["Si", 0.9996, 0.9969, 0.9988], ["Si", 0.1672, 0.3327, 0.9995], ["Si", 0.33, 0.6641, 0.0005], ["Si", 0.3339, 0.1683, 0.9997], ["Si", 0.4991, 0.4997, 0.0009], ["Si", 0.6641, 0.8292, 0.0001], ["Si", 0.5003, 0.997, 0.0003], ["Si", 0.6666, 0.3267, 0.9984], ["Si", 0.8307, 0.6644, 0.9999], ["Si", 0.8337, 0.164, 0.9991], ["C", 0.1643, 0.6639, 0.0143], ["C", 0.3317, 0.9978, 0.0128], ["C", 0.1659, 0.1647, 0.0134], ["C", 0.3314, 0.4988, 0.0143], ["C", 0.4979, 0.8305, 0.0141], ["C", 0.5016, 0.3319, 0.0134], ["C", 0.6659, 0.6652, 0.0145], ["C", 0.8331, 0.9975, 0.0129], ["C", 0.667, 0.1625, 0.0139], ["C", 0.8312, 0.4965, 0.0129], ["C", 0.9985, 0.8317, 0.014], ["C", 0.9989, 0.3303, 0.0135], ["Si", 0.1661, 0.6661, 0.0564], ["Si", 0.3329, 0.9996, 0.0559], ["Si", 0.1663, 0.1662, 0.0559], ["Si", 0.3326, 0.4997, 0.0563], ["Si", 0.4995, 0.8327, 0.0563], ["Si", 0.5006, 0.333, 0.0559], ["Si", 0.6666, 0.6664, 0.0563], ["Si", 0.8335, 0.9997, 0.0558], ["Si", 0.667, 0.166, 0.0561], ["Si", 0.8325, 0.499, 0.0556], ["Si", 0.9997, 0.8333, 0.0562], ["Si", 0.9995, 0.3325, 0.0559], ["C", 0.1667, 0.5, 0.0702], ["C", 0.3333, 0.8333, 0.0702], ["C", 0.1667, 1.0, 0.0702], ["C", 0.3333, 0.3333, 0.0702], ["C", 0.5, 0.6667, 0.0702], ["C", 0.5, 0.1667, 0.0702], ["C", 0.6667, 0.5, 0.0702], ["C", 0.8333, 0.8333, 0.0702], ["C", 0.6667, 1.0, 0.0702], ["C", 0.8333, 0.3333, 0.0702], ["C", 0.0, 0.6667, 0.0702], ["C", 0.0, 0.1667, 0.0702], ["Si", 0.1667, 0.5, 0.1126], ["Si", 0.3333, 0.8333, 0.1126], ["Si", 0.1667, 1.0, 0.1126], ["Si", 0.3333, 0.3333, 0.1126], ["Si", 0.5, 0.6667, 0.1126], ["Si", 0.5, 0.1667, 0.1126], ["Si", 0.6667, 0.5, 0.1126], ["Si", 0.8333, 0.8333, 0.1126], ["Si", 0.6667, 1.0, 0.1126], ["Si", 0.8333, 0.3333, 0.1126], ["Si", 0.0, 0.6667, 0.1126], ["Si", 0.0, 0.1667, 0.1126], ["C", 0.1667, 0.6667, 0.1267], ["C", 0.3333, 0.0, 0.1267], ["C", 0.1667, 0.1667, 0.1267], ["C", 0.3333, 0.5, 0.1267], ["C", 0.5, 0.8333, 0.1267], ["C", 0.5, 0.3333, 0.1267], ["C", 0.6667, 0.6667, 0.1267], ["C", 0.8333, 0.0, 0.1267], ["C", 0.6667, 0.1667, 0.1267], ["C", 0.8333, 0.5, 0.1267], ["C", 0.0, 0.8333, 0.1267], ["C", 0.0, 0.3333, 0.1267], ["Si", 0.1667, 0.6667, 0.1689], ["Si", 0.3333, 0.0, 0.1689], ["Si", 0.1667, 0.1667, 0.1689], ["Si", 0.3333, 0.5, 0.1689], ["Si", 0.5, 0.8333, 0.1689], ["Si", 0.5, 0.3333, 0.1689], ["Si", 0.6667, 0.6667, 0.1689], ["Si", 0.8333, 0.0, 0.1689], ["Si", 0.6667, 0.1667, 0.1689], ["Si", 0.8333, 0.5, 0.1689], ["Si", 0.0, 0.8333, 0.1689], ["Si", 0.0, 0.3333, 0.1689], ["C", 1.0, 0.5, 0.1828], ["C", 0.1667, 0.8333, 0.1828], ["C", 0.0, 0.0, 0.1828], ["C", 0.1667, 0.3333, 0.1828], ["C", 0.3333, 0.6667, 0.1828], ["C", 0.3333, 0.1667, 0.1828], ["C", 0.5, 0.5, 0.1828], ["C", 0.6667, 0.8333, 0.1828], ["C", 0.5, 1.0, 0.1828], ["C", 0.6667, 0.3333, 0.1828], ["C", 0.8333, 0.6667, 0.1828], ["C", 0.8333, 0.1667, 0.1828], ["Si", 1.0, 0.5, 0.2252], ["Si", 0.1667, 0.8333, 0.2252], ["Si", 0.0, 0.0, 0.2252], ["Si", 0.1667, 0.3333, 0.2252], ["Si", 0.3333, 0.6667, 0.2252], ["Si", 0.3333, 0.1667, 0.2252], ["Si", 0.5, 0.5, 0.2252], ["Si", 0.6667, 0.8333, 0.2252], ["Si", 0.5, 1.0, 0.2252], ["Si", 0.6667, 0.3333, 0.2252], ["Si", 0.8333, 0.6667, 0.2252], ["Si", 0.8333, 0.1667, 0.2252], ["C", 0.1667, 0.6667, 0.2393], ["C", 0.3333, 0.0, 0.2393], ["C", 0.1667, 0.1667, 0.2393], ["C", 0.3333, 0.5, 0.2393], ["C", 0.5, 0.8333, 0.2393], ["C", 0.5, 0.3333, 0.2393], ["C", 0.6667, 0.6667, 0.2393], ["C", 0.8333, 0.0, 0.2393], ["C", 0.6667, 0.1667, 0.2393], ["C", 0.8333, 0.5, 0.2393], ["C", 0.0, 0.8333, 0.2393], ["C", 0.0, 0.3333, 0.2393], ["H", 0.1667, 0.6667, 0.2632], ["H", 0.3333, 0.0, 0.2632], ["H", 0.1667, 0.1667, 0.2632], ["H", 0.3333, 0.5, 0.2632], ["H", 0.5, 0.8333, 0.2632], ["H", 0.5, 0.3333, 0.2632], ["H", 0.6667, 0.6667, 0.2632], ["H", 0.8333, 0.0, 0.2632], ["H", 0.6667, 0.1667, 0.2632], ["H", 0.8333, 0.5, 0.2632], ["H", 0.0, 0.8333, 0.2632], ["H", 0.0, 0.3333, 0.2632], ["Zr", 0.1328, 0.6158, 0.9299], ["O", 0.8185, 0.8299, 0.9024], ["O", 0.6741, 0.3388, 0.6507], ["O", 0.0609, 0.4013, 0.7212], ["Zr", 0.9496, 0.801, 0.9303], ["O", 0.5108, 0.5031, 0.6503], ["O", 0.3463, 0.6871, 0.8577], ["O", 0.6234, 0.1501, 0.7316], ["Zr", 0.4114, 0.3794, 0.9293], ["Zr", 0.5941, 0.1674, 0.6831], ["Zr", 0.5949, 0.3231, 0.8778], ["O", 0.9727, 0.5049, 0.8437], ["O", 0.3802, 0.9565, 0.7646], ["Sc", 0.3195, 0.3473, 0.7942], ["Zr", 0.5168, 0.9193, 0.7405], ["O", 0.8372, 0.1617, 0.9613], ["O", 0.8863, 0.1242, 0.7135], ["O", 0.4185, 0.5702, 0.9106], ["Zr", 0.1056, 0.9932, 0.6793], ["O", 0.4594, 0.9154, 0.8201], ["O", 0.3263, 0.715, 0.7273], ["O", 0.8084, 0.2231, 0.8323], ["O", 0.6318, 0.8097, 0.7176], ["O", 0.2317, 0.8802, 0.854], ["Zr", 0.8745, 0.5259, 0.6783], ["O", 0.6389, 0.9294, 0.8542], ["O", 0.7516, 0.052, 0.7645], ["O", 0.9962, 0.6624, 0.9115], ["O", 0.6738, 0.4161, 0.8392], ["O", 0.4999, 0.9938, 0.9628], ["O", 0.7635, 0.2942, 0.8962], ["O", 0.1501, 0.9055, 0.8012], ["Zr", 0.4354, 0.9002, 0.8701], ["O", 0.4803, 0.2583, 0.7043], ["O", 0.118, 0.3226, 0.853], ["O", 0.5299, 0.7901, 0.7762], ["O", 0.1674, 0.856, 0.6507], ["O", 0.4915, 0.5022, 0.965], ["O", 0.9065, 0.1456, 0.8968], ["Zr", 0.7984, 0.3976, 0.8095], ["O", 0.4744, 0.9502, 0.6982], ["Zr", 0.3064, 0.4748, 0.8688], ["Zr", 0.0866, 0.7088, 0.8264], ["Zr", 0.0536, 0.0456, 0.8084], ["O", 0.9666, 0.3958, 0.7758], ["O", 0.4738, 0.136, 0.9113], ["O", 0.7469, 0.4023, 0.76], ["Zr", 0.0003, 0.2769, 0.6804], ["O", 0.1633, 0.1967, 0.6961], ["O", 0.3246, 0.6889, 0.6512], ["O", 0.1586, 0.9623, 0.9114], ["Zr", 0.4972, 0.7651, 0.9334], ["O", 0.3393, 0.1713, 0.9624], ["O", 0.3307, 0.159, 0.7725], ["Zr", 0.5274, 0.2604, 0.7522], ["O", 0.8424, 0.9763, 0.82], ["O", 0.1108, 0.2269, 0.79], ["O", 0.1181, 0.4711, 0.8994], ["O", 0.2196, 0.9401, 0.7087], ["Zr", 0.8327, 0.9671, 0.8719], ["O", 0.9066, 0.8731, 0.7004], ["Sc", 0.8426, 0.6195, 0.7555], ["Zr", 0.8504, 0.2634, 0.742], ["O", 0.4742, 0.5323, 0.7052], ["O", 0.5088, 0.437, 0.7645], ["O", 0.7375, 0.7273, 0.7586], ["O", 0.5031, 0.0342, 0.6478], ["O", 0.0619, 0.7028, 0.7512], ["O", 0.8408, 0.1697, 0.65], ["O", 0.6684, 0.2979, 0.9624], ["Zr", 0.9555, 0.3393, 0.87], ["O", 0.1538, 0.8205, 0.9631], ["O", 0.0013, 0.997, 0.9613], ["O", 0.8247, 0.6589, 0.6502], ["O", 0.178, 0.3445, 0.6505], ["O", 0.8163, 0.3223, 0.6969], ["O", 0.398, 0.3334, 0.8755], ["Zr", 0.178, 0.919, 0.7531], ["O", 0.997, 0.0109, 0.6465], ["O", 0.8978, 0.6206, 0.801], ["O", 0.0672, 0.6433, 0.695], ["O", 0.0357, 0.0085, 0.8574], ["Zr", 0.2389, 0.1066, 0.8744], ["O", 0.0096, 0.4993, 0.9635], ["Zr", 0.6869, 0.0307, 0.8116], ["O", 0.8348, 0.6783, 0.9638], ["Zr", 0.6821, 0.163, 0.9325], ["O", 0.325, 0.6709, 0.9633], ["O", 0.6682, 0.8148, 0.6499], ["O", 0.5994, 0.9547, 0.9093], ["Zr", 0.5166, 0.6205, 0.7482], ["O", 0.3923, 0.5059, 0.8267], ["Zr", 0.1524, 0.5593, 0.7537], ["Zr", 0.3778, 0.0546, 0.8118], ["O", 0.3253, 0.8091, 0.9142], ["O", 0.3137, 0.5216, 0.7703], ["Zr", 0.3653, 0.3415, 0.6805], ["O", 0.1702, 0.3296, 0.9629], ["O", 0.1987, 0.6608, 0.7986], ["O", 0.4614, 0.1165, 0.8561], ["O", 0.7614, 0.5788, 0.7077], ["Sc", 0.0323, 0.1746, 0.9363], ["Zr", 0.2732, 0.7838, 0.6839], ["Zr", 0.8402, 0.9362, 0.7372], ["O", 0.5923, 0.1894, 0.7948], ["Sc", 0.389, 0.684, 0.8109], ["O", 0.3218, 0.1727, 0.6504], ["Zr", 0.6747, 0.6896, 0.6819], ["Zr", 0.3211, 0.9939, 0.9385], ["O", 0.6016, 0.4351, 0.9137], ["O", 0.0141, 0.9647, 0.7612], ["O", 0.2033, 0.2242, 0.9102], ["O", 0.9931, 0.4708, 0.6487], ["O", 0.6487, 0.8218, 0.9637], ["O", 0.2709, 0.1645, 0.8275]]}, "definitions": "The barrier for holes is the channel's valence edge less the insulator's, and that for electrons is the insulator's conduction edge less the channel's. By our own rule, the glass's valence edge passes over one filled level for every 20 anions, which in oxides usually puts it 0.2 to 0.7 eV under the highest, and with nitrogen can put it further. Its conduction edge passes over up to as many empty levels that are spread over fewer than ten atoms.", "run_times": ["r²SCAN and HSE06 on the channel's crystal (8 atoms): 8 s on 16 vCPUs (Intel Xeon).", "melt, quench and vibrations of the glass with PET-MAD, 6 runs (103 atoms): 1,187 to 2,094 s each on 4 vCPUs (AMD EPYC, Intel Xeon).", "r²SCAN relaxation of the glass in the DFT code, 6 runs (103 atoms): 127 to 1,680 s each on 16 vCPUs (AMD EPYC, Intel Xeon).", "levels of the glass in the DFT code, once with HSE06 and twice with dielectric-dependent PBE0, 6 runs (103 atoms): 206 to 635 s each on 16 vCPUs (AMD EPYC, Intel Xeon).", "melt and quench of the insulator on the channel with PET-MAD, 10 runs (283 atoms): 1,147 to 2,979 s each on 16 vCPUs (AMD EPYC).", "r²SCAN relaxation of the stack in the DFT code, 10 runs (379 atoms): 227 to 601 s each on 16 vCPUs (Intel Xeon)."]}